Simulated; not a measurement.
{"step": "CH3Br* → CH3* + Br*", "face": "γ-TiAl(110)", "about": "Part of a network of reactions for the thermal atomic layer deposition of TiAl on itself. The slab was cut from the crystal at rev-vdW-DF2's lattice (a = 2.808, c = 4.064 Å), and is 8.4 Å thick, with its lowest 57% of atoms held and Al outermost. Its indices are those of the usual four-atom cell, whose a is √2 times that one. In rev-vdW-DF2 it had the lowest surface energy, by only 1 to 3%, of 8 endings of 5 low-index faces that aren't polar, each in its smallest cell, at chemical potentials midway between those of the film's equilibria with its two neighbouring solids. In rev-vdW-DF2's tests of this slab with Cl, CO and an adatom, a finer k-mesh than the energies' moved an energy of adsorption by up to 0.02 eV (1.3%), a wider cell (where the site was the same) by 0.02 eV (1.4%), and more held layers by 0.09 eV (6.0%), where the percentages are of those energies' mean size. The film is taken to be this form of the crystal, though it may grow in another, or be amorphous. The clean slab has no moment in rev-vdW-DF2, but r²SCAN+rVV10 has a magnetic state that is 5 meV an atom lower, which isn't used.", "method": "Plane-wave PAW DFT in our DFT code. rev-vdW-DF2 made the structures and vibrations, from starts that learned potentials proposed, and r²SCAN+rVV10, optB88-vdW and RPBE are single points on those structures. optB88-vdW is close kin to rev-vdW-DF2, so their agreement shows little, and RPBE has no dispersion, so it binds large fragments too weakly. A star marks what is adsorbed. Each fragment is alone in its cell on a clean face, where a film that grows is crowded and rough. Energies are electronic, with no zero-point energy unless they say so. The slab is Al48Ti36, with its lowest 48 atoms held, in a cell of 1.37 nm² by 25 Å, with a dipole correction. Its k-mesh is 2×2 shifted for structures and 3×3 for energies, which are extrapolated from a Gaussian smearing of 0.2 eV. Each energy had a search for lower electronic states. rev-vdW-DF2's also tested for a magnet, and the other methods have spin only where it found one. Wavenumbers are with the slab held still, so by the reduced mass the stretch of a bond to one of its atoms is too low, by up to about half where that atom is much the lighter. Reactants and products are each at their lowest found, and apart, from runs that aren't among those timed here. Free molecules and solids were relaxed in rev-vdW-DF2 too, in cells and meshes of their own, and each method has one cutoff for them and the slab. Atoms count as bonded within 1.22 times the sum of their covalent radii plus 0.1 Å, and hollows of different stacking aren't told apart.", "search": "The learned potential PET-MAD began 18 scans and 40 guesses with the bonds half made, and refined the lowest, which it also tried at 24 other places. Another learned potential climbed from 32 copies of the lowest tops. DFT tried 3 of the lowest paths, and a lower one may exist. Moves between sites and conformers are taken to be faster than the step. One calculator jumped between all these structures, which is the likely cause of any warning on its trajectory's energy.", "known_errors": ["Against 15 barriers of small molecules on Ru, Rh, Ir and NiAl, derived from measurements (three are those of functionals that match molecular beams, one of them RPBE), the mean absolute error was 0.41 eV (46% of the mean size) in rev-vdW-DF2, 0.50 (55%) in r²SCAN+rVV10, 0.35 (39%) in optB88-vdW and 0.16 (18%) in RPBE. On average rev-vdW-DF2 put the 7 from the gas 0.56 eV (77%) too low, the 5 splittings on the surface 0.29 eV (31%) too low and the 3 recombinations 0.28 eV (22%) too high. In rev-vdW-DF2, 29 differences between them of over 0.2 eV (0.87 on average) were 58% off, and 86% had the right sign. So rev-vdW-DF2 missed our pass mark (0.2 eV and 25%, with differences under 50% off and 85% right in sign). RPBE met it. Trends between faces are barely tested. No measured case had a halogen, a precursor or a large ligand, or was on Mo or a silicide.", "A random 162 steps were searched again on PET-MAD alone, about three times as hard and from another seed. In rev-vdW-DF2 its top was over 0.1 eV lower (about 14% of a typical barrier) in 24, and that much higher in 11. Only 10 of the lower ones were converged saddles that lead to the products, and those were at most 0.5 eV lower.", "As a test of the program alone, VASP made r²SCAN+rVV10 single points on the same structures for 1099 steps of smaller fragments without spin. Its barriers differed from our DFT code's by a mean 0.004 eV (0.6% of their mean size), and by at most 0.03."], "outcome": "The top is a saddle that was converged on DFT's forces, with a negative curvature along its mode. DFT relaxations from its two sides gave the structures before and after it. Those could stop at 0.05 eV/Å, so either may be a shelf and no true minimum.", "top_above_the_reactants_eV": {"rev-vdW-DF2": 0.68, "r²SCAN+rVV10": 0.8, "optB88-vdW": 0.65, "RPBE": 0.82, "range": "0.17 eV, 23% of their mean size (0.15 eV without RPBE)"}, "top_above_the_free_molecule_eV": {"rev-vdW-DF2": 0.31, "r²SCAN+rVV10": 0.4, "optB88-vdW": 0.24, "RPBE": 0.83, "range": "0.59 eV, 133% of their mean size (0.16 eV without RPBE)", "signs": "agree"}, "reaction_energy_eV": {"rev-vdW-DF2": -1.23, "r²SCAN+rVV10": -1.26, "optB88-vdW": -1.3, "RPBE": -1.18, "range": "0.12 eV, 10% of their mean size (0.07 eV without RPBE)", "signs": "agree"}, "rates": {"about": "By transition-state theory, at kT/h over the highest in free energy of the top and the two sides, with no tunnelling, diffusion or count of equivalent paths. Where two fragments meet, a constant is per site, and is to be multiplied by both coverages. The adsorbate's atoms vibrate harmonically on a rigid slab, with imaginary modes and those under 50 cm⁻¹ raised to that, which understates the entropy of what is loosely bound.", "°C": [200, 300, 400], "forward": {"rev-vdW-DF2_zero_point_change_to_the_top_eV": -0.07, "rev-vdW-DF2_prefactor_over_the_top_at_300_°C_per_s": "1.7e+12", "log10_rate_constant_per_s": {"rev-vdW-DF2": [5.7, 6.9, 7.7], "r²SCAN+rVV10": [4.4, 5.9, 6.9], "optB88-vdW": [6.0, 7.2, 8.0], "RPBE": [4.2, 5.7, 6.7], "range": [1.8, 1.5, 1.3], "range_without_RPBE": [1.6, 1.3, 1.1]}}, "backward": {"rev-vdW-DF2_zero_point_change_to_the_top_eV": 0.0, "rev-vdW-DF2_prefactor_over_the_top_at_300_°C_per_s": "3.2e+12", "log10_rate_constant_per_s": {"rev-vdW-DF2": [-7.9, -4.3, -1.8], "r²SCAN+rVV10": [-9.4, -5.6, -2.9], "optB88-vdW": [-8.3, -4.6, -2.1], "RPBE": [-8.8, -5.1, -2.5], "range": [1.5, 1.3, 1.1], "range_without_RPBE": [1.5, 1.3, 1.1]}}, "from_the_gas": {"about": "Of an ideal gas that is trapped at every collision, and then either leaves or takes this step, on 15 sites a nm².", "collisions_per_site_and_s_at_10_Pa": [8300.0, 7500.0, 6900.0], "log10_chance_per_collision": {"rev-vdW-DF2": [-5.5, -4.8, -4.3], "r²SCAN+rVV10": [-6.5, -5.6, -5.0], "optB88-vdW": [-4.7, -4.2, -3.7], "RPBE": [-11.0, -9.4, -8.2], "range": [6.3, 5.2, 4.5], "range_without_RPBE": [1.8, 1.4, 1.3]}}}, "in_rev-vdW-DF2": {"apart": {"CH3Br*": "Br to 1 Al", "Br*": "Br to 2 Al", "CH3*": "C to 1 Al"}, "along_the_path": {"before": {"eV_against_the_top_on_the_structures_mesh": -0.66, "parting_C1–Br5_Å": 1.97, "bonded": "Br to 1 Al"}, "top": {"eV_against_the_top_on_the_structures_mesh": 0.0, "parting_C1–Br5_Å": 2.49, "bonded": "Br to 1 Al"}, "after": {"eV_against_the_top_on_the_structures_mesh": -1.83, "parting_C1–Br5_Å": 4.07, "bonded": "C to 1 Al; Br to 1 Al"}}, "at_the_top": {"bonds_to_the_slab_Å": {"Br5–Al(s)": [2.54]}, "own_bonds_Å": {"C1–H2": 1.08, "C1–H3": 1.09, "C1–H4": 1.08}, "bader_charge_e": -0.5, "bader_charges_e": {"C1": -0.16, "H2": 0.06, "H3": 0.06, "H4": 0.06, "Br5": -0.54}, "work_function_eV": {"clean": 4.29, "with_it": 4.35}, "largest_move_of_a_slab_atom_Å": 0.19, "wavenumbers_cm-1": "350i 33 42 52 100 146 218 626 761 816 1333 1361 2999 3176 3231", "structure_Å": "C1 0.00 0.00 2.43; H2 -0.15 -0.93 1.89; H3 0.52 -0.03 3.39; H4 -0.11 0.95 1.93; Br5 -2.47 0.04 2.71; Al(s) -2.54 0.03 0.17"}}, "notes": ["No barrier was sought between the gas and its adsorbed state."], "run_times": ["a search for a fragment's poses with the learned potential PET-MAD (89 atoms): 180 s on 16 vCPUs (AMD EPYC).", "a search for a step's saddles with the learned potential PET-MAD (89 atoms): 882 s on 16 vCPUs (AMD EPYC).", "rev-vdW-DF2 search for a saddle and its ends in our DFT code, with the learned potential PET-MAD choosing the steps, 2 runs (89 atoms): 666 to 783 s each on 16 vCPUs (AMD EPYC, Intel Xeon).", "rev-vdW-DF2 relaxation of a slab in our DFT code (84 atoms): 24 s on 16 vCPUs (AMD EPYC).", "rev-vdW-DF2 single point on a slab in our DFT code, with a search for lower electronic states, 3 runs (84 to 89 atoms): 22 to 929 s each on 16 vCPUs (AMD EPYC, Intel Xeon).", "r²SCAN+rVV10 single point on a slab in our DFT code, with a search for lower electronic states, 2 runs (84 to 89 atoms): 85 to 133 s each on 16 vCPUs (AMD EPYC).", "optB88-vdW single point on a slab in our DFT code, with a search for lower electronic states, 2 runs (84 to 89 atoms): 35 to 43 s each on 16 vCPUs (AMD EPYC).", "RPBE single point on a slab in our DFT code, with a search for lower electronic states, 2 runs (84 to 89 atoms): 26 to 43 s each on 16 vCPUs (AMD EPYC).", "searches for saddles and their ends with a learned potential, and not DFT (89 atoms): 26 s on one shared H100.", "rev-vdW-DF2 force constants of an adsorbate by finite differences in our DFT code (89 atoms): 372 s on 16 vCPUs (AMD EPYC)."]}